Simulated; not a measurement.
{"formula": "Zr", "space_group": "P6_3/mmc", "property": "the elastic constants, and the bulk, shear and Young's moduli", "method": {"name": "small strains, starting from the crystal as relaxed in optB86b-vdW", "program": "VASP 6.6.1", "run_in": "optB86b-vdW", "as_run": ["VASP strained the relaxed crystal, in optB86b-vdW."], "in_general": "The cell is strained slightly along each independent direction, its atoms are relaxed, and the elastic constants are read from the stresses, in the ground state's own method and magnetic order. The moduli are Hill's means for a dense polycrystal at 0 K. They say how a perfect crystal gives at first, and nothing of when it yields or breaks. Our DFT code, VASP or ABINIT gives the forces and stresses, and our own scripts fit the constants to them. Outside our DFT code they also relax the atoms, and they correct VASP's stress for its cutoff."}, "notes": ["VASP strained the relaxed crystal, in optB86b-vdW."], "structure": {"cell": {"a": 3.203, "c": 5.135}, "sites": [["Zr", "2c", "1/3", "2/3", 0.25]], "relaxed_in": "optB86b-vdW", "starting_structure": "a measured one from the Crystallography Open Database"}, "values": {"bulk_modulus_in_GPa": 98, "shear_modulus_in_GPa": 33, "Young's_modulus_in_GPa": 89}, "notes_on_the_results": {"notes": ["Elastic constants in GPa (atoms relaxed under strains of about 2%, x along a and y in the plane of a and b): C₁₁ = 148, C₁₂ = 68.4, C₁₃ = 70.9, C₃₃ = 170, C₄₄ = 23.3.", "A polycrystal, by Hill's mean: bulk modulus 98.3 GPa, shear modulus 33.0 GPa, Young's modulus 89.0 GPa, Poisson's ratio 0.35."]}, "run_times": {"this_calculation": ["The learned potential PET-OMat, finite-difference Hessian to precondition DFT's relaxation, 4 runs (2 atoms): 1 to 12 s each on 4 vCPUs (AMD EPYC), summing to 25 s.", "VASP, optB86b-vdW relaxation in a fixed cell for the elastic constants, 4 runs (2 atoms, 10,000 k-points): from 62 s (1 step) to 20 min (5 steps) on 16 vCPUs (AMD EPYC), summing to 40 min.", "Together these used 11 vCPU-hours."]}}